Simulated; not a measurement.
{"formula": "YCo3B2", "space_group": "P6/mmm", "property": "relaxed structure and formation energy", "method": {"name": "r²SCAN", "program": "dft", "known_error": "On magnetic metals in our tests, it missed measured formation enthalpies by 0.08 eV per atom and volumes by 2% on average."}, "notes": ["A learned potential took the relaxation's first steps, and DFT finished it. No distortion of lower symmetry was looked for, except any that an order of spins or orbitals brings, so the crystal may be unstable against one.", "The hull is built from a list of measured and predicted phases of these elements, in the same method. Most of those were relaxed by a learned potential and then loosely by DFT, which in a few left the potential's cell as it was.", "In our tests the cohesive energies of 22 transition metals missed by 0.4 eV per atom on average, and a compound carries its elements' errors in proportion.", "The states at the Fermi level are averaged over about 0.1 eV.", "Our list of phases has no other structure of this formula, so none was compared.", "r²SCAN puts the magnetic metals Cr, Fe and Co too low in energy beside many of their compounds, so one that has been made can seem unstable, most of all where that element is among its competing phases. In our tests, the formation energies of CoSb, Co₂P, Zr₂Co, HfCo₂, FeGe, FeSi and Cr₃Si lay about 0.1 to 0.2 eV per atom above measured ones, but those of Pt's alloys with Cr or Fe (CrPt₃, FePt, FePt₃ and Fe₃Pt) lay about as far below.", "r²SCAN can give a metal moments that are too large, or that the real one lacks, and can choose the wrong order."], "values": {"formation_energy_eV_per_atom": -0.404, "energy_above_hull_meV_per_atom": 34, "cohesive_energy_eV_per_atom": 5.52, "band_gap_eV": 0.0, "states_at_fermi_level_per_eV_per_atom": 0.32, "unenhanced_sommerfeld_coefficient_mJ_per_K2_per_mol_of_atoms": 0.76, "density_g_per_cm3": 7.4, "volume_Å3_per_atom": 10.75, "magnetic_order": "antiferromagnetic", "kind_of_order_is_decided_in_this_method": true, "net_moment_μB_per_formula_unit": 0.0, "dimensions_of_bonding": 3, "is_polar": false, "nearest_neighbours_Å": {"Co–B": 2.07, "Y–B": 2.91}, "neighbours": {"Y": "6 B at 2.91 Å, 12 Co at 2.91 Å and 2 Y at 2.94 Å", "Co": "4 B at 2.07 Å, 4 Co at 2.52 Å and 4 Y at 2.91 Å", "B": "6 Co at 2.07 Å and 3 Y at 2.91 Å [BCo₆Y₃ tricapped trigonal prism]"}, "lowest_mixture_of_other_formulas": [{"formula": "YCo2B2", "space_group": "I4/mmm", "share_of_atoms": 0.833, "formation_energy_eV_per_atom": -0.526, "structure_is_from": "the Materials Project"}, {"formula": "Co", "share_of_atoms": 0.167}], "energy_above_that_mixture_meV_per_atom": 34}, "measured": ["Measured at an unlisted temperature: a = 5.051 Å and c = 3.035 Å (Ido et al., Journal of Applied Physics, 1994; COD 1510628). The relaxed volume is 3.8% smaller.", "Measurements find no magnetic order, below 10 K, from the magnetic susceptibility (quoted by Burzo and Vlaic, Journal of Magnetism and Magnetic Materials, 2024).", "Measured: Sommerfeld coefficient 2.32 mJ/(K²·mol of atoms) (specific heat).", "Measured: band gap 0 eV (a metal, no gap).", "Measured: volume 11.11 Å³/atom (diffraction).", "Measured: volume 11.18 Å³/atom (diffraction)."], "structure": {"cell": {"a": 5.032, "c": 2.942}, "sites": [["Y", "1a", 0, 0, 0], ["Co", "3g", 0.5, 0, 0.5], ["B", "2c", "1/3", "2/3", 0]], "relaxed_in": "r²SCAN", "before_relaxation": {"source": "a measured one from the Crystallography Open Database", "space_group": "P6/mmm", "cell": {"a": 5.051, "c": 3.035}, "sites": [["Y", "1a", 0, 0, 0], ["Co", "3g", 0.5, 0, 0.5], ["B", "2c", "1/3", "2/3", 0]]}}, "notes_on_the_results": {"notes": ["The formation energy is relative to hcp Y (ferromagnetic in r²SCAN, unlike the real metal; the moments lower it by about 40 meV per atom), ferromagnetic fcc Co (lower in r²SCAN than its usual form) and α-rhombohedral B.", "The relaxed crystal is itself among the listed phases, one from the Materials Project, and the Materials Project or the COD lists a sample in its space group."]}, "run_times": {"relaxation_and_ground_state": ["r²SCAN single point, 8 runs: from 5 s (6 atoms, 832 k-points, light settings) to 27 s (6 atoms, 1,700 k-points, spin-polarised) on 4 vCPUs, summing to 2.2 min.", "r²SCAN single point, 7 runs (12 atoms, spin-polarised): from 16 s (416 k-points, light settings) to 47 s (512 k-points, light settings) on 16 vCPUs (AMD EPYC), summing to 3.6 min.", "r²SCAN relaxation (6 atoms, 768 k-points, spin-polarised, 6 steps): 35 s on 4 vCPUs (AMD EPYC).", "r²SCAN relaxation (12 atoms, 850 k-points, spin-polarised, 5 steps): 83 s on 16 vCPUs (AMD EPYC).", "r²SCAN single point with band energies (12 atoms, 850 k-points, bands at 302 k-points, spin-polarised): 51 s on 16 vCPUs (AMD EPYC).", "Together these used 1.7 vCPU-hours."]}}